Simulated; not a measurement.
{"formula": "SrV2TeO8", "space_group": "C2/m", "property": "phonon spectrum", "method": {"name": "harmonic phonons by finite displacements in r²SCAN", "program": "Our DFT code for the forces and phonopy 4.13 for the interpolation, with our own scripts for the force constants and sums", "known_error": "In our tests of r²SCAN, 11 of 136 crystals with a measured structure had an imaginary mode, and in 7 crystals whose lowest mode was at 20i to 73i cm⁻¹, VASP's lay within 9 cm⁻¹ of it."}, "notes": ["The force constants are from frozen waves at 6 distinct wavevectors, on a superlattice that is at least 10 Å across.", "The LO–TO splitting is from Born charges and ε∞ found by perturbation theory in our DFT code with r²SCAN.", "The optical frequencies at Γ are without the shift of the longitudinal modes.", "The zone's boundary is listed only where a wave doubles the cell.", "The dispersion's lines are in the reciprocal axes of the conventional cell, and run from Γ up to the wave that doubles the primitive cell. A point with * is interpolated, which is least sure for the lowest branches, and can make a real mode imaginary. At ζ = 0 the longitudinal modes have their shift for that direction.", "A negative frequency is an imaginary one.", "Wavevectors q are in the reciprocal axes of the conventional cell.", "The values leave out spin–orbit coupling.", "The remaining notes are on the crystal's structure and ground state.", "The gap in r²SCAN is typically 20 to 30% too narrow, by our tests."], "caution": "Some of these results are doubtful; see the notes after them.", "structure": {"cell": {"a": 8.666, "b": 5.786, "c": 7.491, "beta": 91.66}, "sites": [["Sr", "2a", 0, 0, 0], ["V", "4i", 0.3701, 0, 0.7271], ["Te", "2c", 0, 0, 0.5], ["O", "4i", 0.2409, 0, 0.5507], ["O", "4i", 0.284, 0, 0.9199], ["O", "8j", 0.0189, 0.2463, 0.2851]], "relaxed_in": "r²SCAN", "starting_structure": "a calculated one from the Alexandria database"}, "values": {"has_imaginary_modes": true, "most_imaginary_frequency_cm-1": -201, "most_imaginary_at": "Γ", "highest_frequency_cm-1": 981, "optical_frequencies_at_gamma_cm-1": [-201, -118, 32, 99, 112, 113, 122, 134, 167, 174, 177, 208, 230, 233, 275, 291, 306, 333, 335, 338, 349, 358, 373, 394, 426, 642, 664, 699, 755, 760, 834, 918, 966], "highest_longitudinal_frequency_at_gamma_cm-1": 981, "frequencies_at_zone_boundary_cm-1": {"q = (0, 0, 1/2)": [-193, -111, -31, 53, 62, 72, 81, 99, 112, 122, 153, 157, 182, 193, 201, 205, 256, 297, 301, 302, 331, 345, 350, 355, 373, 374, 389, 422, 645, 670, 697, 751, 811, 833, 965, 974], "q = (1, 0, 0)": [-169, -160, 9, 21, 42, 82, 112, 112, 117, 141, 141, 162, 181, 181, 196, 203, 229, 258, 272, 302, 314, 331, 342, 346, 365, 382, 391, 459, 647, 703, 710, 785, 803, 880, 940, 945], "q = (1/2, 1/2, 0)": [-166, -158, -33, 40, 64, 98, 106, 108, 127, 130, 155, 168, 169, 183, 202, 215, 243, 267, 268, 299, 306, 331, 338, 343, 370, 394, 407, 439, 667, 677, 731, 787, 804, 873, 931, 942], "q = (1, 0, 1/2)": [-166, -164, -30, 61, 74, 75, 119, 120, 125, 144, 151, 157, 170, 185, 196, 204, 222, 256, 272, 288, 315, 329, 338, 341, 371, 398, 402, 442, 650, 708, 709, 776, 807, 878, 928, 952], "q = (1/2, 1/2, 1/2)": [-161, -153, 53, 56, 61, 83, 104, 115, 127, 130, 141, 165, 172, 184, 206, 222, 245, 264, 264, 296, 318, 336, 341, 348, 368, 371, 404, 433, 670, 687, 728, 777, 797, 868, 932, 946]}, "dispersion_cm-1": {"(ζ, 0, 0)": {"ζ = 0": [-201, 0, 0, 0, 32, 78, 112, 113, 122, 127, 167, 172, 174, 208, 220, 230, 270, 291, 300, 306, 333, 335, 338, 358, 373, 394, 397, 426, 642, 699, 755, 755, 830, 834, 943, 966], "ζ = 1/2*": [-187, -39, -27, 33, 46, 52, 72, 121, 122, 132, 140, 179, 179, 201, 204, 217, 232, 266, 298, 302, 328, 328, 349, 352, 365, 392, 397, 433, 645, 704, 705, 789, 797, 877, 948, 955], "ζ = 1": [-169, -160, 9, 21, 42, 82, 112, 112, 117, 141, 141, 162, 181, 181, 196, 203, 229, 258, 272, 302, 314, 331, 342, 346, 365, 382, 391, 459, 647, 703, 710, 785, 803, 880, 940, 945]}, "(0, ζ, 0)": {"ζ = 0": [-118, -54, 0, 0, 0, 35, 99, 112, 122, 127, 134, 167, 174, 177, 230, 233, 272, 275, 306, 333, 333, 338, 349, 357, 358, 373, 394, 426, 664, 699, 755, 760, 834, 842, 918, 966], "ζ = 5/12*": [-172, -68, 48, 70, 71, 90, 97, 115, 117, 130, 166, 166, 169, 189, 196, 215, 241, 251, 288, 310, 314, 328, 335, 348, 370, 388, 396, 429, 671, 693, 702, 771, 849, 857, 923, 949], "ζ = 1/2*": [-171, -80, 3, 65, 72, 89, 95, 116, 128, 129, 163, 168, 182, 183, 196, 215, 234, 244, 296, 303, 306, 326, 332, 346, 365, 390, 398, 435, 671, 681, 704, 773, 843, 863, 926, 945], "ζ = 1": [-169, -160, 9, 21, 42, 82, 112, 112, 117, 141, 141, 162, 181, 181, 196, 203, 229, 258, 272, 302, 314, 331, 342, 346, 365, 382, 391, 459, 647, 703, 710, 785, 803, 880, 940, 945]}, "(0, 0, ζ)": {"ζ = 0": [-201, -109, 0, 0, 0, 32, 102, 112, 113, 122, 139, 167, 174, 208, 208, 230, 250, 291, 300, 306, 333, 335, 346, 358, 367, 373, 394, 426, 642, 667, 699, 755, 809, 834, 966, 973], "ζ = 1/4*": [-197, -110, -6, 30, 39, 54, 91, 109, 112, 122, 144, 166, 177, 201, 205, 217, 253, 297, 301, 302, 332, 339, 348, 357, 371, 373, 391, 424, 644, 668, 698, 753, 810, 833, 965, 973], "ζ = 1/2": [-193, -111, -31, 53, 62, 72, 81, 99, 112, 122, 153, 157, 182, 193, 201, 205, 256, 297, 301, 302, 331, 345, 350, 355, 373, 374, 389, 422, 645, 670, 697, 751, 811, 833, 965, 974]}}, "density_of_states": {"bin_width_cm-1": 50, "percent_of_modes": [4, 8, 12, 10, 8, 6, 12, 8, 4, 0, 0, 0, 0, 5, 3, 3, 3, 3, 4, 2], "percent_imaginary": 6.2}, "mean_frequency_cm-1": null, "zero_point_energy_meV_per_atom": null, "vibrational_entropy_J_per_K_mol_atoms": null, "isochoric_heat_capacity_J_per_K_mol_atoms": null}, "ground_state": {"method": "r²SCAN", "program": "our DFT code", "energy_above_hull_meV_per_atom": 60, "magnetic_order": "none"}, "notes_on_the_results": {"notes": ["There are imaginary modes at 6 of the 6 wavevectors that were calculated. The lowest calculated mode is 201i cm⁻¹ at Γ. It has 94% of its kinetic energy on O. O moves furthest. So the crystal would distort at 0 K, unless zero-point motion prevents it. Heat can make such a structure stable, which harmonic phonons can't show.", "The sums over the modes don't count as values, since they need every mode to be real. With every imaginary mode, which is 6.2% of all, taken as a real one of the same size, the sums over the zone give a mean frequency of 346 cm⁻¹, a zero-point energy of 64.3 meV per atom, and at 298 K an entropy of 24.2 and a heat capacity of 19.2 J/(K·mol of atoms). The lowest gap in the spectrum runs from 409 to 418 cm⁻¹.", "The remaining notes are on the crystal's structure and ground state.", "The crystal lies 60 meV per atom above another structure of this formula, in space group P-1."]}, "run_times": {"this_property": ["Our DFT code, r²SCAN single point (12 atoms, 144 k-points): 16 s on 4 vCPUs (AMD EPYC).", "Our DFT code, r²SCAN single point, 100 runs: from 10 s (12 atoms, 144 k-points) to 25 s (24 atoms, 72 k-points) on 16 vCPUs, summing to 29 min.", "Our DFT code, r²SCAN DFPT permittivity and Born charges with their ground state (12 atoms, 75 k-points, further k-points of its own for the field's response): 14 s on 16 vCPUs (AMD EPYC).", "phonopy, phonon spectrum and thermal properties from given force constants (12 atoms): 5 s on 4 vCPUs (AMD EPYC).", "phonopy, phonon density of states from given force constants (12 atoms): 3 s on 4 vCPUs (AMD EPYC).", "phonopy, phonon dispersion from given force constants (12 atoms): 2 s on 4 vCPUs (AMD EPYC).", "Together these used 7.9 vCPU-hours."]}}